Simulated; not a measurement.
{"formula": "Tl2PbNiO6", "space_group": "C2", "property": "electric field gradients and quadrupole couplings", "method": {"name": "r²SCAN+U (U = 2.4 eV on Ni)", "program": "our DFT code", "known_error": "In our tests on 74 crystals, none a known magnet or with a U, 83 quadrupole couplings lay typically 10% from the measured ones, but small ones can be far off, and in four salts with nearly degenerate d orbitals Fe's Mössbauer splittings were mostly 1.6 to 3 times too large."}, "notes": ["The gradients are for atoms at rest. Vzz is the tensor's principal value of largest size. A coupling is the size of eQVzz/h, for the isotope's tabulated quadrupole moment Q (Stone, IAEA, INDC(NDS)-0833, 2021). A site's number counts its element's sites in the structure's order.", "Spin–orbit coupling is left out, which can move the gradients at and beside Tl and Pb. In our tests it moved some heavy elements' by next to nothing, and Bi's in Bi₂Se₃ by over half.", "The gradient at Ni is less sure than the known error says. In our repeats of gradients over 0.3 × 10²¹ V/m² that passed our other checks, our DFT code's and VASP's sizes differed by over a quarter at 17 of 48 sites of Ni and 12 of 44 of Ir, against 4% of all others.", "We haven't compared a gradient at Tl and Pb with measurement, so the known error doesn't cover it.", "The gradients are those of the magnetic state, whose order, uneven filling of the orbitals or slight distortion can give a site a gradient or an asymmetry that the structure's symmetry forbids. Where it makes a site's atoms differ, the largest is given. An NQR line leaves out the hyperfine field of that order, which would split it.", "The remaining notes are on the crystal's structure and ground state.", "r²SCAN+U can choose the wrong magnetic order, or give one to a crystal that really has none."], "caution": "Some of these results are doubtful; see the notes after them.", "structure": {"cell": {"a": 9.855, "b": 5.673, "c": 5.434, "beta": 121.95}, "sites": [["Tl", "4c", 0.2494, 0, 0.7178], ["Pb", "2a", 0, 0.9768, 0], ["Ni", "2b", 0, 0.4764, 0.5], ["O", "4c", 0.0819, 0.2366, 0.3355], ["O", "4c", 0.0827, 0.7242, 0.3495], ["O", "4c", 0.2515, 0.9345, 0.1028]], "relaxed_in": "r²SCAN+U (U = 2.4 eV on Ni)", "starting_structure": "a calculated one from the Alexandria database"}, "values": {"sites": {"Tl": {"Vzz_1e21_V_per_m2": -27.5, "asymmetry": 0.25}, "Pb": {"Vzz_1e21_V_per_m2": 13.9, "asymmetry": 0.49}, "Ni": {"Vzz_1e21_V_per_m2": 8.17, "asymmetry": 0.05, "isotope": "61Ni", "quadrupole_coupling_size_MHz": 32.0, "highest_NQR_line_MHz": 16.0}, "O1": {"Vzz_1e21_V_per_m2": -4.58, "asymmetry": 0.92, "Vzz_axis": "at 53° to its shortest bond (to Ni)", "isotope": "17O", "quadrupole_coupling_size_MHz": 2.83, "highest_NQR_line_MHz": 0.759}, "O2": {"Vzz_1e21_V_per_m2": -4.22, "asymmetry": 0.74, "Vzz_axis": "at 53° to its shortest bond (to Ni)", "isotope": "17O", "quadrupole_coupling_size_MHz": 2.61, "highest_NQR_line_MHz": 0.721}, "O3": {"Vzz_1e21_V_per_m2": -10.4, "asymmetry": 0.76, "Vzz_axis": "at 89° to its shortest bond (to Tl)", "isotope": "17O", "quadrupole_coupling_size_MHz": 6.42, "highest_NQR_line_MHz": 1.77}}}, "ground_state": {"method": "r²SCAN+U", "program": "our DFT code", "energy_above_hull_meV_per_atom": 60, "magnetic_order": "antiferromagnetic"}, "notes_on_the_results": {"notes": ["By Löwdin's projections, O1's p orbital along the axis of Vzz holds 1.74 electrons, and the two across it 1.62 each on average; O2's p orbital along the axis of Vzz holds 1.73 electrons, and the two across it 1.62 each on average; O3's p orbital along the axis of Vzz holds 1.81 electrons, and the two across it 1.57 each on average. These counts move charge from anions to cations, so they compare only between sites with like neighbours, and to about 0.03 electron. In our tests such counts followed large changes of a gradient, but not always those of about 10%.", "At Tl, Pb and Ni, a coarser mesh of k-points may change the gradient by up to a quarter, or by 0.04 × 10²¹ V/m² where it is small.", "Where the asymmetry is near 1, Vzz's sign and axis say little.", "The remaining notes are on the crystal's structure and ground state.", "The electrons with a U may settle in several states, and this is the lowest that a search found in this cell.", "The crystal comes out as a metal with its U, which suits insulators: a U favours moments, and an order of charges or orbitals that would open a gap can be missed."]}, "run_times": {"this_property": ["Our DFT code, r²SCAN+U single point with electric field gradients, 2 runs (20 atoms, spin-polarised): 2.9 min (350 k-points) and 10 min (726 k-points) on 16 vCPUs (Intel Xeon).", "Our DFT code, r²SCAN+U single point (20 atoms, 432 k-points, spin-polarised): 5.7 min on 16 vCPUs (Intel Xeon).", "Together these used 5.1 vCPU-hours."]}}